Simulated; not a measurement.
{"formula": "CsAgMnCl4", "space_group": "P2_1/m", "property": "refractive index and optical absorption", "method": {"name": "r²SCAN+U+rVV10 by independent particles, moved to HSE06's gap, without excitons, local fields, phonons or spin–orbit coupling", "program": "dft", "known_error": "We have no test on magnets, and in our tests on 54 other crystals with direct gaps over 1.2 eV, it missed the refractive index measured below the gap by 3% on average."}, "notes": ["In a magnet one shift for all transitions is crude, and those within an ion's own shell, which colour many such crystals, are missing.", "The onsets share the error of HSE06's gap. We have no test on such salts of divalent manganese, and in our tests on ten ionic halides without moments, to which it gave 4 to 6 eV, HSE06 was 1.1 to 2.6 eV narrower than the measured band gap.", "The remaining notes are on the crystal's structure and ground state.", "In our tests on five chlorides and bromides, the gap in r²SCAN with a U was up to 1.5 eV too narrow.", "r²SCAN+U+rVV10 can choose the wrong magnetic order, or give one to a crystal that really has none."], "structure": {"cell": {"a": 6.171, "b": 7.1, "c": 9.223, "beta": 103.97}, "sites": [["Cs", "2e", 0.2686, 0.25, 0.4209], ["Ag", "2e", 0.633, 0.25, 0.983], ["Mn", "2e", 0.1361, 0.25, 0.8171], ["Cl", "2e", 0.0602, 0.25, 0.0528], ["Cl", "2e", 0.8315, 0.25, 0.608], ["Cl", "4f", 0.3843, -0.0001, 0.7884]], "relaxed_in": "r²SCAN+U+rVV10 (U = 1.7 eV on Mn)", "starting_structure": "a calculated one from the Alexandria database"}, "values": {"refractive_index_at_long_wavelengths": 1.75, "electronic_permittivity": 3.07, "refractive_index_at_589_nm": 1.78, "refractive_index_at_589_nm_by_polarisation": {"along b": 1.76, "at 37° from c": 1.77, "at 51° from a": 1.8}, "birefringence_at_long_wavelengths": 0.04, "birefringence_at_589_nm": 0.042, "abbe_number": 39, "onset_of_direct_absorption_at_1_per_μm_eV": 4.89, "onset_above_band_gap_eV": 0.45, "onset_of_direct_absorption_at_10_per_μm_eV": 5.68, "direct_absorption_at_589_nm_per_μm": 0, "efficiency_of_an_ideal_solar_cell_0.5_μm_thick_by_direct_absorption_percent": 0.0}, "ground_state": {"method": "r²SCAN+U+rVV10", "program": "dft", "energy_above_hull_meV_per_atom": 78, "magnetic_order": "antiferromagnetic"}, "notes_on_the_results": {"notes": ["Every transition is moved up by 0.95 eV, which makes the least direct gap 4.45 eV, as in HSE06. That is also its band gap, to within 0.02 eV.", "The transition across r²SCAN+U+rVV10's least direct gap, at Γ, is weak: its Kane energy 2|p|²/m is 0.09 eV, as a mean over polarisations. The first transition at that point whose mean Kane energy is 1 eV or more lies 0.63 eV higher.", "Direct absorption that is under 1 per μm, but can still matter in a thick piece, begins at the least direct gap of 4.45 eV.", "Some polarisation reaches 1 per μm at 4.78 eV, and at 5.10 eV all of them do, a spread of 0.32 eV. The first polarisation lies perpendicular to the bc plane and the last perpendicular to the ab plane, 76° apart.", "Up to 11 eV, the mean ε₂, smoothed by 0.1 eV, has peaks of 1.2 at 5.8 eV and 3.9 at 9.4 eV."]}, "run_times": {"this_property": ["HSE06 single point with band energies (14 atoms, 18 k-points, bands at 6 k-points, spin-polarised): 66 s on 16 vCPUs (Intel Xeon).", "r²SCAN+U+rVV10 single point with independent-particle optics (14 atoms, 96 k-points, 151 bands, k·p interpolation between the k-points, spin-polarised): 1.8 min on 16 vCPUs (Intel Xeon).", "r²SCAN+U+rVV10 single point with independent-particle optics (14 atoms, 96 k-points, 1 k-point for the optics, 40 empty bands, spin-polarised): 2.6 min on 16 vCPUs (Intel Xeon).", "Together these used 87 vCPU-minutes."]}}